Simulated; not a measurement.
{"formula": "Ba3HfF10", "space_group": "Cmcm", "property": "point defect", "of": {"defect": "interstitial Ba"}, "method": {"name": "DD-RSH-CAM supercell at one k-point, with the atoms held where r²SCAN left them after a search in PBEsol, and corrected for its size", "program": "VASP 6.6.1, with our DFT code for the band gap and the permittivities, and pydefect 0.10.1 for the correction"}, "notes": ["Charges from +2 to 0 were calculated, in a supercell of 56 atoms whose images lie 10.6 Å apart. There, at one mean-value k-point, away from Γ, VASP relaxed seven defect structures with PBEsol, and then, with r²SCAN, the best at each charge that the defect held. A relaxation stops, often at its first step in the second functional, once it is predicted to gain under 4 meV more in the first or 8 meV in the second, and that gain is counted. One that runs out of steps may have up to 50 meV left. The size correction (after Kumagai and Oba) uses a static permittivity of 8.1 to 13.9 by axis.", "VASP then ran DD-RSH-CAM on three of the defect's structures and on the perfect cell, with the atoms held. Those are the states that were stable in r²SCAN or might become so, and the hybrid hasn't tested any other charge. The valence-band top is the perfect cell's highest level, moved by r²SCAN's step from its k-point to the true top, and the gap of 12.6 eV is DD-RSH-CAM's by our DFT code. These values leave out spin–orbit coupling, which hardly changes the ground state's gap. DD-RSH-CAM's share of exact exchange falls from 100% at short range to 41% at long range, which is the inverse of the crystal's electronic permittivity, and is half way between at 0.3 Å. Where a band edge is made of d levels whose shell isn't full, DD-RSH-CAM's gap can be far too wide: by 1 to 3 eV in the monoxides from MnO to NiO (Liu et al., 2020, J. Phys.: Condens. Matter 32, 015502). In our tests it is 0.7 eV too wide in TiO₂, whose shell is empty, and in LiCoO₂, whose cobalt has no moment, it is 6.5 eV where HSE06 gives 4.2.", "Only its likeliest places were calculated, so a lower one may have been missed. Only the nearest neighbours are listed, so longer bonds may be left out.", "The remaining notes are on the crystal's structure and ground state.", "The gap of a halide in r²SCAN is typically 25 to 35% too narrow, by our tests."], "caution": "Some of these results are doubtful; see the notes after them.", "structure": {"cell": {"a": 10.964, "b": 13.302, "c": 6.084}, "sites": [["Ba", "4c", 0, 0.1117, 0.25], ["Ba", "8g", 0.2133, 0.3884, 0.25], ["Hf", "4c", 0, 0.68, 0.25], ["F", "8e", 0.1387, 0, 0], ["F", "8f", 0, 0.3976, 0.0394], ["F", "8g", 0.1621, 0.5961, 0.25], ["F", "16h", 0.1165, 0.2315, 0.5412]], "relaxed_in": "r²SCAN", "starting_structure": "a guess, made by putting other elements into another crystal's structure, and relaxing or resizing it with learned potentials"}, "values": {"host_band_gap_eV": 12.56, "stable_charges": [2, 1, 0], "further_charges_may_be_stable": true, "transition_levels": [{"charges": "+2/+1", "above_valence_band_eV": 9.3, "below_conduction_band_eV": 3.26}, {"charges": "+1/0", "above_valence_band_eV": 10.33, "below_conduction_band_eV": 2.23}]}, "ground_state": {"method": "r²SCAN", "program": "our DFT code", "energy_above_hull_meV_per_atom": 4, "magnetic_order": "none"}, "notes_on_the_results": {"notes": ["As the Fermi level rises through the gap, the defect's charge goes from +2 to +1, then 0. (+2/+1) lies 9.30 eV above the valence-band top and 3.26 eV below the conduction-band bottom. (+1/0) lies 10.33 eV above the valence-band top and 2.23 eV below the conduction-band bottom. No negative state was found to be stable in the gap.", "Counting from the valence-band top, the study from r²SCAN's energies, in HSE06's gap of 9.0 eV, has (+2/+1) at 6.58 eV; (+1/0) at 7.51 eV. That puts (+2/+1) 2.37 eV and (+1/0) 1.44 eV below HSE06's conduction-band bottom.", "At a charge of +2, it has 8 F at 2.48 to 2.78 Å, and 2 F atoms have moved 1.0 to 1.2 Å away from it. At a charge of +1, with one unpaired electron and 82% of the atoms' spin on one Hf, it has 8 F at 2.53 to 2.71 Å and 1 Hf at 3.03 Å, and 2 F atoms have moved 1.0 to 1.2 Å away from it. At a charge of 0, it has 7 F at 2.46 to 2.82 Å, and one Hf atom has moved 1.2 Å away from it.", "No run was made at a negative charge, since the search stops where PBEsol shows no level of the defect's own for more electrons, so such a state isn't ruled out."], "on_the_method": {"known_error": "This sort of defect wasn't checked systematically, but donors' levels deeper than 0.1 eV were 0.4 eV from measured ones on average, and anion vacancies' 0.2 eV."}}, "run_times": {"this_property": ["Our DFT code, r²SCAN DFPT permittivity and Born charges with their ground state (28 atoms, 24 k-points, further k-points of its own for the field's response): 18 s on 16 vCPUs (AMD EPYC).", "Our DFT code, RPA@r²SCAN dielectric matrix at one q-point with its ground state (28 atoms, 2 k-points, 1,851 empty bands, 150 eV screening cutoff): 1.9 min on 16 vCPUs (Intel Xeon).", "Our DFT code, DD-RSH-CAM single point (28 atoms, 3×3×3 k-mesh): 2.6 min on 16 vCPUs (AMD EPYC).", "Our DFT code, DD-RSH-CAM's screened stand-in single point with band energies (28 atoms, 3×3×3 k-mesh, bands at 1 k-point): 3.9 min on 16 vCPUs (Intel Xeon).", "Our DFT code, r²SCAN single point (28 atoms, 24 k-points): 13 s on 4 vCPUs (AMD EPYC).", "Our DFT code, HSE06 single point with band energies (28 atoms, 3×3×3 k-mesh, bands at 1 k-point): 2.8 min on 16 vCPUs (AMD EPYC).", "Our DFT code, r²SCAN single point with band energies (28 atoms, 54 k-points, bands at 4 k-points): 26 s on 4 vCPUs (AMD EPYC).", "Our DFT code, r²SCAN DFPT Γ-point phonons, permittivity and Born charges with their ground state (28 atoms, 24 k-points, further k-points of its own for the field's response): 64 s on 16 vCPUs (AMD EPYC).", "pydefect, finite-size charge corrections, 9 runs: 2 to 3 s each on 4 vCPUs (AMD EPYC), summing to 22 s.", "Its runs, timed or not, include those on the perfect crystal, and the semilocal search for the defect's structures."]}}